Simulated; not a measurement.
{"stack_from_the_bottom_up": "Ru(10-10) | about 7.5 C atoms per nm² | Ru(10-10)", "subject": "The electrical resistance and the adhesion of a join that holds foreign atoms, such as an etch, a precursor or the air leaves, as at the floor of a via in a chip's wiring.", "series": ["Conductors on both sides of about 7.5 C atoms per nm² (what changes is the conductor)", "About 7.5 foreign atoms per nm² between two crystals of Ru(10-10) (what changes is their element)"], "method": {"structure": "Plane-wave PAW r²SCAN in our DFT code, at 0 K, with a smooth cutoff centred on 450 eV and no spin–orbit coupling. The slab has 104 atoms and 58 Å², with vacuum beyond it and a dipole correction. Its crystals share one plane lattice, at which each bulk was relaxed along the normal. Each lead's outer planes keep that bulk's spacing, and the upper ones move as one block. The rest was relaxed with 16 k-points in the plane and 0.2 eV of Gaussian smearing, without spin.", "search": "The learned potentials PET-MAD-XS and PET-MAD proposed forms, in 720 relaxations and short anneals. Those varied each crystal's translation and twin, the foreign atoms' places, and the number of each lead's atoms at its face (by whole formula units), which come from or go to its bulk. 4 of 4 independent searches ended within 0.01 J/m² of PET-MAD's lowest. r²SCAN relaxed 12 forms, and the lowest that kept both leads' crystals whole is given. The faces, their orientation and the repeat were chosen, and the foreign atoms were kept at the join and from forming a gas's molecules, so their loss wasn't tried.", "resistance": "Landauer transmission at zero bias between two semi-infinite perfect crystals, from plane-wave PAW DFT in our DFT code, in r²SCAN, PBEsol and LAK (the meta-GGA of Lebeda, Aschebrock and Kümmel), all on one structure. The junction's potential comes from a slab of 194 atoms, with about 15 Å or more of each crystal, k-points that span 38 Å or more, a Gaussian smearing of 0.1 eV and no search for lower electronic states. Each crystal's potential comes from a bulk run of its own. The plane waves fade out smoothly around 450 eV in r²SCAN, 390 eV in PBEsol and 570 eV in LAK. The conductance per area, G, is averaged over the electrons' energies at 300 K, with the atoms at rest, and is summed over 86 inequivalent k-points in r²SCAN, on a fixed mesh of 14×12. With G₁ and G₂ the perfect crystals' ballistic conductances, the specific resistance is 1/G − (1/G₁ + 1/G₂)/2, a formula that takes the arriving electrons' directions to be randomised. 1 fΩ m² is 10⁻¹⁵ Ω m².", "adhesion": "The work of separation is the least that was found for a cut at the join, with the foreign atoms free to take any place on either face, so a fast crack may need more. The leads' atoms only relax after each such move, though that can rebuild a face. None comes from or goes to the bulk on parting, so the faces keep any vacancies of the join. The potentials relaxed 879 partings, and r²SCAN their best 6. Those came from two independent searches, whose works differed by 0.11 J/m² (2.1%). They tried other places for the foreign atoms only in cuts that ran among them or within about a plane of the nearest, though then from any depth, and only relaxed the other cuts. Each half keeps the stack's plane lattice, and was shaken and relaxed by r²SCAN, with no other search for reconstructions. The energies are single points with 30 k-points and 0.15 eV of smearing, extrapolated to none, each with a search for lower electronic states, which tries other magnetic orders in r²SCAN only. PBEsol and RPBE use r²SCAN's structures, scaled evenly to their own mean volume of the two leads."}, "checks_and_errors": {"resistance": "This method missed its lab check. On sharp joins of 27 pairs of elemental metals, the main method differed from the resistances measured in cold, mostly sputtered multilayers by a factor of 1.8 on average, with 16 too high, and several off by over threefold. A magnet counted by a quarter of the sum of its two spins' resistances. Without the 4 pairs that mix most in those samples the mean factor was 1.6. Where two pairs' measurements differ by over 75%, it ordered them rightly 83% of the time. Through a layer of h-BN it was many orders of magnitude under the one measurement, whose transferred sheet may not have been in clean contact. We found no usable measurement for a conducting liner, a residue or a compound's join. As a second code, SIESTA with TBtrans repeated 88 of our smaller junctions in PBEsol, on the same structures and by the same formula. Of those, 53 had a liner or residue, and 81 were drawn at random. It gave no result on 2 more. It hadn't finished 2 more. Our DFT code's whole resistance differed from SIESTA's by a median 1.9%, and by at most 17%.", "adhesion": "Works of adhesion missed our lab check, on 12 similar pairs, nearly all with Cu. Clean cells at 0 K differed from the measurements, most of which were made hot, by 99% of their size on average (10 too high).", "our_tests_of_these_stacks": "In 12 stacks, longer leads with refined k-points moved the resistance by under 4%, but by 9% through graphene. In eight, denser k-points moved the work by under 1%. The structure is far less sure. Nearly tied forms have differed twofold in resistance. In ten such joins a repeat of 1.6 to 2 times the area, with nearly the same amount, changed the resistance by a median 11% and by up to 33%. It changed the work by a median 11% and by up to 43%, except that the weakest join's doubled. Those changes include any misses of the searches. In 12 drawn at random, a search of twice the effort from another seed ended over 0.01 J/m² lower twice and higher twice, by up to 0.09 J/m² (about 4% of a typical work). ", "limits": "A join with foreign atoms is in the lowest form that was found with the conductors' faces free to rearrange, and not as a process would leave it. Leads of one conductor are aligned or twinned, so their clean join has no ordinary grain boundary and little or no resistance, whereas two conductors' has its own. The repeat is too small for wide islands. Semilocal functionals can make an oxide or a halide conduct too well."}, "layers_in_r²SCAN": {"lower Ru": {"crystal": "hcp", "surface_cells": 5, "principal_strains_in_the_plane_percent": [0.0, 0.0], "strain_along_the_normal_percent": 0.0}, "C": {"atoms": {"C": 4}, "atoms_per_nm2": 6.9, "range_of_their_heights_A": 0.24}, "upper Ru": {"crystal": "hcp", "surface_cells": 5, "principal_strains_in_the_plane_percent": [0.0, 0.0], "strain_along_the_normal_percent": 0.0, "least_angle_between_its_closest_rows_and_those_of_the_crystal_below_deg": 0}, "the_conductor's_atoms_at_the_join_beyond_two_perfect_faces": 0}, "resistance": {"by_method": {"r²SCAN": {"specific_resistance_fOhm_m2": 0.742, "conductance_per_fOhm_m2": 0.69, "perfect_crystal's_ballistic_conductance_per_fOhm_m2": 1.41, "percent_of_channels_reflected": 51.2, "change_in_the_resistance_on_every_other_k_point_percent": -1.4}, "PBEsol": {"specific_resistance_fOhm_m2": 0.743, "conductance_per_fOhm_m2": 0.6883, "perfect_crystal's_ballistic_conductance_per_fOhm_m2": 1.41, "percent_of_channels_reflected": 51.1, "change_in_the_resistance_on_every_other_k_point_percent": -1.1}, "LAK": {"specific_resistance_fOhm_m2": 0.749, "conductance_per_fOhm_m2": 0.6875, "perfect_crystal's_ballistic_conductance_per_fOhm_m2": 1.42, "percent_of_channels_reflected": 51.5, "change_in_the_resistance_on_every_other_k_point_percent": -1.7}}, "range_across_methods_as_percent_of_their_mean": 0.9, "what_it_adds_to_a_via_of_10_by_10_nm_in_r²SCAN_ohm": 7.42}, "adhesion": {"the weakest cut": {"work_of_separation_J_m2": {"r²SCAN": 5.03, "PBEsol": 5.51, "RPBE": 4.21}, "C_atoms_on_each_half": {"lower": 2, "upper": 2}, "outer_layers_of_each_relaxed_half_ending_at_its_face": {"lower": "5 Ru / 5 Ru / 5 Ru / 5 Ru / 2 C", "upper": "5 Ru / 5 Ru / 5 Ru / 5 Ru / 2 C"}, "work_functions_of_the_parted_faces_in_r²SCAN_eV": {"lower half": 5.13, "upper half": 5.06}, "bonds_that_formed_on_parting": {"C-C": 1}}}, "other_low_forms": [{"r²SCAN_energy_over_the_given_form_J_m2": 0.022, "r²SCAN_specific_resistance_fOhm_m2": 0.761}, {"r²SCAN_energy_over_the_given_form_J_m2": 0.022, "r²SCAN_specific_resistance_fOhm_m2": 0.761}], "with_copper_for_comparison": {"Cu(111) | about 7.5 C atoms per nm² | Cu(111)": {"specific_resistance_fOhm_m2": {"r²SCAN": 0.567, "PBEsol": 0.557, "LAK": 0.581}, "work_of_separation_J_m2": {"r²SCAN": 2.4, "PBEsol": 2.69, "RPBE": 1.56}}}, "bonds_and_charges_in_r²SCAN": {"C": {"its_atoms": {"C": {"atoms": 4, "mean_bader_charge_e": -0.83, "mean_hirshfeld_moment_muB": 0.0}}, "their_neighbours": {"C-C": {"shortest_A": 2.85}, "C-Ru": {"shortest_A": 2.02, "within_2.65_A": {"for_each_atom": 6.5, "mean_A": 2.13}}}, "the_leads'_atoms_that_it_touches_beyond_that_range": {"Ru": {"atoms": 20, "mean_bader_charge_e": 0.16, "mean_hirshfeld_moment_muB": -0.01}}}, "the leads' deeper relaxed planes": {"lower Ru": {"Ru": {"atoms": 20, "mean_bader_charge_e": 0.0, "mean_hirshfeld_moment_muB": 0.0}}, "upper Ru": {"Ru": {"atoms": 20, "mean_bader_charge_e": 0.0, "mean_hirshfeld_moment_muB": 0.0}}}, "net_bader_charge_e_per_nm2": {"C": -5.8}}, "notes": ["From the bottom up, the repeat's layers of atoms around the C are 5 Ru / 5 Ru / 5 Ru / 5 Ru / 4 C / 5 Ru / 5 Ru / 5 Ru / 5 Ru, with 0.8, 1.6, 0.8, 1.0, 1.0, 0.8, 1.6 and 0.8 Å between their mean heights. The plane there that the fewest bonds between the leads' atoms cross has 54% as many as in the lower crystal, counting a bond as fading from 2.72 to 3.04 Å.", "r²SCAN found moments of up to 0.5 μB in the stack, 0.5 μB in the lower half and 0.8 μB in the upper half, counting the slab's far faces. The other methods' single points lost them, so those moments may be an artefact of r²SCAN."], "structure": {"about": "The relaxed slab. Its first 20 atoms and its next 20 are perfect crystal, which the lower and the upper lead continue.", "cell_A": [[6.8859, 0.0, 0.0], [3.1518, 8.3688, 0.0], [0.0, 0.0, 36.0]], "atoms_A": [["Ru", 7.657, 7.532, 9.623], ["Ru", 7.143, 2.511, 9.623], ["Ru", 2.895, 5.858, 9.623], ["Ru", 2.381, 0.837, 9.623], ["Ru", 5.019, 4.184, 9.623], ["Ru", 7.4, 5.021, 8.842], ["Ru", 0.0, 0.0, 8.842], ["Ru", 2.638, 3.348, 8.842], ["Ru", 5.276, 6.695, 8.842], ["Ru", 4.762, 1.674, 8.842], ["Ru", 8.719, 6.695, 7.281], ["Ru", 1.319, 1.674, 7.281], ["Ru", 3.957, 5.021, 7.281], ["Ru", 3.443, 0.0, 7.281], ["Ru", 6.081, 3.348, 7.281], ["Ru", 1.576, 4.184, 6.5], ["Ru", 4.214, 7.532, 6.5], ["Ru", 3.7, 2.511, 6.5], ["Ru", 6.338, 5.858, 6.5], ["Ru", 5.824, 0.837, 6.5], ["Ru", 7.902, 5.663, 25.615], ["Ru", 0.502, 0.641, 25.615], ["Ru", 3.14, 3.989, 25.615], ["Ru", 5.778, 7.336, 25.615], ["Ru", 5.264, 2.315, 25.615], ["Ru", 8.159, 8.173, 26.396], ["Ru", 7.645, 3.152, 26.396], ["Ru", 3.397, 6.499, 26.396], ["Ru", 2.883, 1.478, 26.396], ["Ru", 5.521, 4.826, 26.396], ["Ru", 6.84, 6.499, 27.957], ["Ru", 6.326, 1.478, 27.957], ["Ru", 2.078, 4.826, 27.957], ["Ru", 4.716, 8.173, 27.957], ["Ru", 4.202, 3.152, 27.957], ["Ru", 3.945, 0.641, 28.738], ["Ru", 6.583, 3.989, 28.738], ["Ru", 9.221, 7.336, 28.738], ["Ru", 1.821, 2.315, 28.738], ["Ru", 4.459, 5.663, 28.738], ["Ru", 1.309, 1.627, 16.637], ["Ru", 3.994, 5.033, 16.651], ["Ru", 3.441, 0.004, 16.659], ["Ru", 6.045, 3.355, 16.632], ["Ru", 8.729, 6.758, 16.663], ["Ru", 4.229, 7.525, 15.843], ["Ru", 3.682, 2.517, 15.882], ["Ru", 6.356, 5.863, 15.878], ["Ru", 5.817, 0.864, 15.837], ["Ru", 1.578, 4.177, 15.921], ["Ru", 2.394, 0.838, 14.316], ["Ru", 5.018, 4.191, 14.316], ["Ru", 7.654, 7.536, 14.293], ["Ru", 7.15, 2.52, 14.315], ["Ru", 2.891, 5.851, 14.296], ["Ru", 5.258, 6.696, 13.534], ["Ru", 4.772, 1.663, 13.537], ["Ru", 7.389, 5.02, 13.535], ["Ru", -0.004, -0.005, 13.567], ["Ru", 2.641, 3.339, 13.535], ["Ru", 3.441, 0.0, 11.961], ["Ru", 6.081, 3.346, 11.965], ["Ru", 8.719, 6.697, 11.971], ["Ru", 1.315, 1.67, 11.971], ["Ru", 3.955, 5.019, 11.964], ["Ru", 6.342, 5.856, 11.186], ["Ru", 5.823, 0.841, 11.184], ["Ru", 1.576, 4.185, 11.19], ["Ru", 4.217, 7.532, 11.183], ["Ru", 3.696, 2.515, 11.186], ["Ru", 4.204, 3.148, 18.58], ["Ru", 6.802, 6.488, 18.588], ["Ru", 6.336, 1.525, 18.602], ["Ru", 2.068, 4.763, 18.576], ["Ru", 4.752, 8.166, 18.606], ["Ru", 4.441, 5.658, 19.361], ["Ru", 3.963, 0.635, 19.357], ["Ru", 6.568, 3.995, 19.395], ["Ru", 9.219, 7.344, 19.317], ["Ru", 1.828, 2.288, 19.401], ["Ru", 3.143, 3.985, 20.946], ["Ru", 5.779, 7.33, 20.923], ["Ru", 5.25, 2.314, 20.922], ["Ru", 7.906, 5.67, 20.943], ["Ru", 0.495, 0.632, 20.923], ["Ru", 3.407, 6.501, 21.703], ["Ru", 2.872, 1.49, 21.701], ["Ru", 5.539, 4.825, 21.704], ["Ru", 8.155, 8.182, 21.703], ["Ru", 7.649, 3.157, 21.671], ["Ru", 2.078, 4.824, 23.267], ["Ru", 4.716, 8.174, 23.273], ["Ru", 4.204, 3.152, 23.276], ["Ru", 6.842, 6.502, 23.274], ["Ru", 6.33, 1.482, 23.267], ["Ru", 9.22, 7.336, 24.048], ["Ru", 1.822, 2.311, 24.054], ["Ru", 4.455, 5.665, 24.052], ["Ru", 3.949, 0.637, 24.052], ["Ru", 6.58, 3.989, 24.055], ["C", 3.651, 6.706, 17.74], ["C", 7.146, 4.815, 17.498], ["C", 5.162, 0.128, 17.737], ["C", 2.483, 3.024, 17.501]]}, "run_times": ["r²SCAN relaxation of a bulk crystal, in our DFT code (2 atoms): 11 s on 16 vCPUs (AMD EPYC).", "r²SCAN relaxation of the bulk crystals on their common plane lattice, in our DFT code (2 atoms): 8 s on 16 vCPUs (Intel Xeon 6975P-C).", "search for the stack's forms with the learned potentials PET-MAD-XS and PET-MAD, 4 runs (104 atoms): 896 to 1,287 s each on 16 vCPUs (AMD EPYC).", "r²SCAN relaxation of the stack, in our DFT code, 12 runs (103 to 104 atoms): 349 to 1,289 s each on 16 vCPUs (AMD EPYC, Intel Xeon).", "r²SCAN single point of a strained bulk crystal, in our DFT code (2 atoms): 15 s on 16 vCPUs (Intel Xeon 6975P-C).", "r²SCAN single point, in our DFT code, 6 runs (52 to 104 atoms): 3,052 to 11,953 s each on 16 vCPUs (AMD EPYC, Intel Xeon).", "search for the weakest cut with the learned potentials PET-MAD-XS and PET-MAD, 2 runs (104 atoms): 191 to 248 s each on 16 vCPUs (AMD EPYC).", "r²SCAN relaxation of one of the parted halves, in our DFT code, 13 runs (50 to 54 atoms): 141 to 566 s each on 16 vCPUs (AMD EPYC, Intel Xeon).", "PBEsol relaxation of a bulk crystal, in our DFT code (2 atoms): 11 s on 16 vCPUs (AMD EPYC).", "PBEsol single point, in our DFT code, 2 runs (52 atoms): 285 to 613 s each on 16 vCPUs (Intel Xeon).", "RPBE relaxation of a bulk crystal, in our DFT code (2 atoms): 9 s on 16 vCPUs (AMD EPYC).", "RPBE single point, in our DFT code, 2 runs (52 atoms): 553 to 1,480 s each on 16 vCPUs (Intel Xeon).", "PBEsol single point, in our DFT code (104 atoms): 23 s on one H100.", "RPBE single point, in our DFT code (104 atoms): 53 s on one H100.", "r²SCAN transmission in our DFT code, 3 runs (194 atoms): 93 to 102 s each on one H100.", "PBEsol transmission in our DFT code (194 atoms): 83 s on one H100.", "LAK transmission in our DFT code (194 atoms): 114 s on one H100."]}